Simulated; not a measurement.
{"subject": "a clean grain boundary", "material": "Al2O3 (corundum)", "boundary": "Σ3 (0001) twin boundary", "method": "Plane-wave PAW DFT in our DFT code, at 0 K, without vibrations or spin–orbit coupling. The cell is a periodic bicrystal of 80 atoms, with two equivalent boundaries about 17 Å apart. r²SCAN relaxed its atoms (to 0.01 eV/Å, from a shaken start in place of the program's test for saddles) and its third vector, with the other two held at r²SCAN's bulk lattice. The boundary's energy is the bicrystal's excess over the perfect crystal, on the same k-points in the plane. The work of separation is the energy to part one boundary into two faces in the same repeat, so it has no plastic work and no larger reconstruction. The faces are as the cut leaves them, and may keep part of the boundary. r²SCAN relaxed the faces on a coarser mesh, and their energy is on the bicrystal's. The values in HSE06 and PBEsol are single points on r²SCAN's structures, scaled evenly to each method's own bulk volume. The bicrystal's mesh has 25 k-points (12 in HSE06), a Gaussian smearing of 0.01 eV is extrapolated to none, and the smooth cutoff's middle is 540 eV in r²SCAN, 510 eV in HSE06 and 510 eV in PBEsol. The search for lower electronic states was on for these energies.", "search": "Potentials only proposed the structures. 1,350 trials, many with annealing, varied the grains' slide and the boundary's number of atoms, in repeats of up to 2 coincidence cells, at the crystal's own composition. Most ran on the learned potential NEP89, and the learned potential PET-MAD ranked the best. The first two searches, which were independent, ended on the same energy. r²SCAN relaxed 2 candidates, and this is the lowest that ended soundly, or the simplest within 0.003 J/m² plus 0.7% of it. The cut is the weakest that the potential found among 7 flat and wavy ones.", "lab_check": "Too few measurements could be compared to pass or fail our energies of oxides' boundaries. The mean error of r²SCAN was 0.83 J/m² for 2 loosely measured polycrystals, MgO and Al₂O₃ (45% of their size). Two or three ordered boundaries stood for each.", "our_tests": "These are of samples from all our crystals. Of 62 boundaries searched again, about three times as long and from other seeds, 4 fell by 3 to 5% in energy and no other by over 1%. In 30, grains 1.7 times as thick changed the energy by 1.3% on average (at most 6.5%), and the excess volume by 0.03 Å (10% of its mean). Relaxing 13 again, with no symmetry and the program's own tolerances and test for saddles, left 12 within 0.5%, while one grain of the other transformed. On six, VASP's r²SCAN was within 3% of our DFT code's in the work of separation, and in the energy within 4%, or 0.003 J/m² for a twin of 0.02.", "doubts": ["Its work of separation is an upper bound, as a larger repeat or a further search may find a weaker cut.", "Some of these results are doubtful; see the notes after them."], "geometry": {"relation": "The upper grain is the lower one turned by 180° about the boundary's normal.", "disorientation_deg": 60.0, "lower_grain's_directions": {"x": "[11-20]", "y": "[-1100]"}, "r²SCAN_lattice_constants_A": [4.759, 4.759, 12.995], "space_group": "R-3c", "in_series": ["twins by 180° about the boundary's normal"]}, "boundary_energy_J_m2": {"r²SCAN": 0.724, "HSE06": 0.721, "PBEsol": 0.696}, "work_of_separation_J_m2": {"r²SCAN": 3.02, "HSE06": 2.78, "PBEsol": 2.89}, "agreement": "The methods agree on the sign of the boundary's energy, and span 4% of r²SCAN's value. The methods agree on the sign of the work of separation, and span 8% of r²SCAN's value.", "r²SCAN_form": {"about": "A bond joins unlike atoms within 2.46 Å, so any between like atoms go uncounted. An atom is disturbed if its nearest shells, of twelve or more atoms, lie, as a root mean square, over a tenth of the shortest bond from their places in either grain. A hole's radius is the distance from its middle to the nearest nucleus. Counts are for one boundary.", "excess_volume_A3_per_A2": 0.07, "repeat_in_coincidence_cells": 1, "repeat's_area_A2": 19.6, "the_boundary's_plane_is": "no mirror or glide plane", "disturbed_atoms_per_nm2": 10.2, "net_bonds_missing_per_nm2": 0.0, "bonds_cut_in_separation_per_nm2": 30.6, "shortest_distances_A": {"bicrystal": {"Al–Al": 2.5, "Al–O": 1.83, "O–O": 2.52}, "bulk": {"Al–Al": 2.65, "Al–O": 1.86, "O–O": 2.53}}, "roomiest_hole's_radius_A": {"bicrystal": 1.94, "bulk": 1.93}}, "r²SCAN_sites": {"about": "The 4 most disturbed of the boundary's unlike sites, and then the bulk's.", "columns": ["element", "height_over_the_boundary_A", "in_each_repeat", "bonds", "shortest_bond_A", "mean_bond_A", "voronoi_volume_A3", "bader_charge_e"], "rows": [["Al", 0.0, 1, 6, 1.96, 1.96, 7.5, 2.6], ["Al", 0.0, 1, 6, 1.86, 1.86, 6.4, 2.59], ["O", 1.11, 6, 4, 1.85, 1.93, 9.7, -1.73], ["Al", 1.93, 2, 6, 1.85, 1.92, 7.3, 2.6], ["Al", "bulk", null, 6, 1.86, 1.91, 7.2, 2.6], ["O", "bulk", null, 4, 1.86, 1.91, 9.4, -1.73]]}, "band_edges_eV": {"about": "The bicrystal's levels are of its sampled k-points alone, which can miss their extremes by tenths of an eV, and a level within about 0.05 eV of an edge can't be told from it. The grains' edges are the perfect crystal's, aligned by the potentials at the atoms in their middles, and where the grains differ, the edge nearer to midgap is taken, and their offset alone narrows the cell's gap. A level beyond its edge, or a gap wider than the crystal's, comes from that sampling or the thin grains, and means only that no level was found in the gap there.", "r²SCAN": {"gap": 6.92, "the_perfect_crystal's_gap": 7.15, "highest_filled_level_over_the_valence_edge": 0.13, "lowest_empty_level_over_the_conduction_edge": -0.09}, "HSE06": {"gap": 7.95, "the_perfect_crystal's_gap": 8.16, "highest_filled_level_over_the_valence_edge": 0.11, "lowest_empty_level_over_the_conduction_edge": -0.1}, "PBEsol": {"gap": 5.8, "the_perfect_crystal's_gap": 6.04, "highest_filled_level_over_the_valence_edge": 0.15, "lowest_empty_level_over_the_conduction_edge": -0.09}}, "r²SCAN_other_forms": [{"repeat_in_coincidence_cells": 1, "boundary_energy_J_m2": 0.806, "excess_volume_A3_per_A2": 0.1}], "r²SCAN_structure": {"about": "The relaxed bicrystal, in Cartesian Å. One boundary lies at z = 17.40, and the other at about 0.", "cell": [[4.759, 0.0, 0.0], [2.38, 4.122, 0.0], [0.0, 0.0, 34.792]], "atoms": ["Al 1.19 2.06 0.00", "Al 3.57 3.43 0.00", "O 2.80 2.16 1.11", "O 0.47 0.62 1.11", "O 5.06 3.41 1.11", "Al 3.57 0.69 1.93", "Al 3.57 3.43 2.50", "O 4.29 1.95 3.29", "O 2.12 0.68 3.29", "O 6.68 3.55 3.29", "Al 1.19 2.06 4.12", "Al 3.57 0.69 4.61", "O 2.65 2.06 5.45", "O 0.46 0.80 5.45", "O 5.22 3.32 5.45", "Al 3.57 3.43 6.29", "Al 1.19 2.06 6.77", "O 2.11 3.43 7.61", "O 1.92 0.58 7.61", "O 4.30 2.17 7.61", "Al 3.57 0.69 8.46", "Al 3.57 3.43 8.94", "O 5.03 0.69 9.78", "O 5.22 3.55 9.78", "O 2.84 1.95 9.78", "Al 1.19 2.06 10.62", "Al 3.57 0.69 11.10", "O 4.49 2.06 11.95", "O 6.68 3.32 11.95", "O 1.92 0.80 11.95", "Al 3.57 3.43 12.79", "Al 1.19 2.06 13.28", "O 2.85 2.17 14.11", "O 5.02 3.44 14.11", "O 0.46 0.57 14.11", "Al 3.57 0.69 14.90", "Al 3.57 3.43 15.47", "O 4.34 1.96 16.29", "O 6.67 3.50 16.29", "O 2.08 0.72 16.29", "Al 1.19 2.06 17.40", "Al 3.57 0.69 17.40", "O 2.80 1.96 18.50", "O 5.23 3.50 18.50", "O 5.06 0.72 18.50", "Al 3.57 3.43 19.32", "Al 3.57 0.69 19.90", "O 4.29 2.17 20.68", "O 2.12 3.44 20.68", "O 1.92 0.57 20.68", "Al 1.19 2.06 21.52", "Al 3.57 3.43 22.00", "O 2.65 2.06 22.84", "O 5.22 0.80 22.84", "O 5.22 3.32 22.84", "Al 3.57 0.69 23.69", "Al 1.19 2.06 24.17", "O 6.68 3.55 25.01", "O 2.11 0.69 25.01", "O 4.30 1.95 25.01", "Al 3.57 3.43 25.85", "Al 3.57 0.69 26.34", "O 0.46 0.58 27.18", "O 5.03 3.43 27.18", "O 2.84 2.17 27.18", "Al 1.19 2.06 28.02", "Al 3.57 3.43 28.50", "O 4.49 2.06 29.34", "O 1.92 3.32 29.34", "O 1.92 0.80 29.34", "Al 3.57 0.69 30.19", "Al 1.19 2.06 30.67", "O 2.85 1.95 31.50", "O 5.02 0.68 31.50", "O 5.22 3.55 31.50", "Al 3.57 3.43 32.29", "Al 3.57 0.69 32.86", "O 4.34 2.16 33.69", "O 1.91 0.62 33.69", "O 2.08 3.41 33.69"]}, "notes_on_the_results": {"doubts": ["On average its cut runs about 2 Å to one side of the boundary's plane, so one face may keep most or all of the boundary."]}, "run_times": ["search for the boundary's low forms, on the learned potential NEP89 (in LAMMPS) and the learned potential PET-MAD, 2 runs: 845 to 919 s each on 16 vCPUs (AMD EPYC).", "r²SCAN relaxation of the bulk, in our DFT code (10 atoms): 10 s on 16 vCPUs (AMD EPYC).", "r²SCAN relaxation of one form of the boundary, with single points of it and of the perfect crystal, in our DFT code, 2 runs (70 to 80 atoms): 22 to 26 s each on 16 vCPUs (AMD EPYC).", "r²SCAN single points of the bicrystal and the perfect crystal, in our DFT code, 2 runs (70 to 80 atoms): 32 to 37 s each on 16 vCPUs (AMD EPYC).", "search for the weakest cut, on the learned potential PET-MAD (80 atoms): 93 s on 16 vCPUs (AMD EPYC).", "r²SCAN relaxation and single point of the cleaved cell, in our DFT code (80 atoms): 56 s on 16 vCPUs (AMD EPYC).", "HSE06 relaxation of the bulk, in our DFT code (10 atoms): 80 s on 16 vCPUs (AMD EPYC).", "HSE06 single points of the bicrystal and the perfect crystal, in our DFT code (80 atoms): 42 s on one H200.", "HSE06 single point of the cleaved cell, in our DFT code (80 atoms): 26 s on one H200.", "PBEsol relaxation of the bulk, in our DFT code (10 atoms): 12 s on 16 vCPUs (AMD EPYC).", "PBEsol single points of the bicrystal and the perfect crystal, in our DFT code (80 atoms): 24 s on 16 vCPUs (AMD EPYC).", "PBEsol single point of the cleaved cell, in our DFT code (80 atoms): 22 s on 16 vCPUs (AMD EPYC)."]}